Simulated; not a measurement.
{"formula": "RhPt6Au", "space_group": "P4/mmm", "property": "electric field gradients and quadrupole couplings", "method": {"name": "r²SCAN", "program": "dft", "known_error": "These runs use the DFT code's usual PAW data, as the ground state did."}, "notes": ["The gradients are for atoms at rest. Vzz is the tensor's principal value of largest size. A coupling is the size of eQVzz/h, for the isotope's tabulated quadrupole moment Q (Stone, IAEA, INDC(NDS)-0833, 2021). A site's number counts its element's sites in the structure's order.", "Spin–orbit coupling is left out, which can move the gradients at and beside Pt and Au. In our tests it moved some heavy elements' by next to nothing, and Bi's in Bi₂Se₃ by over half.", "The gradients are those of the magnetic state, whose order, uneven filling of the orbitals or slight distortion can give a site a gradient or an asymmetry that the structure's symmetry forbids. Where it makes a site's atoms differ, the largest is given. An NQR line leaves out the hyperfine field of that order, which would split it.", "The remaining notes are on the crystal's structure and ground state.", "The magnetic orders were compared without spin–orbit coupling, which is strong on Rh, and can change which is lowest.", "r²SCAN can give a metal moments that are too large, or that the real one lacks, and can choose the wrong order."], "caution": "Some of these results are doubtful; see the notes after them.", "structure": {"cell": {"a": 3.953, "c": 7.9}, "sites": [["Rh", "1a", 0, 0, 0], ["Pt", "1c", 0.5, 0.5, 0], ["Pt", "1d", 0.5, 0.5, 0.5], ["Pt", "4i", 0, 0.5, 0.2428], ["Au", "1b", 0, 0, 0.5]], "relaxed_in": "r²SCAN", "starting_structure": "a calculated one from the Alexandria database"}, "values": {"sites": {"Rh": {"Vzz_1e21_V_per_m2": -1.82, "asymmetry": 0.0}, "Pt1": {"Vzz_1e21_V_per_m2": -1.05, "asymmetry": 0.0}, "Pt2": {"Vzz_1e21_V_per_m2": 4.0, "asymmetry": 0.0}, "Pt3": {"Vzz_1e21_V_per_m2": -0.5, "asymmetry": 0.13}, "Au": {"Vzz_1e21_V_per_m2": 3.15, "asymmetry": 0.0, "Vzz_axis": "along c", "isotope": "197Au", "quadrupole_coupling_size_MHz": 41.6, "highest_NQR_line_MHz": 20.8}}}, "ground_state": {"method": "r²SCAN", "program": "dft", "energy_above_hull_meV_per_atom": 25, "magnetic_order": "ferromagnetic"}, "notes_on_the_results": {"notes": ["By Löwdin's projections in the DFT code, Au's d orbitals hold 9.66 electrons, and dxy + dx²−y² − (dxz + dyz)/2 − dz² is +0.01, with z along the axis of Vzz. These counts move charge from anions to cations, so they compare only between sites with like neighbours, and to about 0.03 electron. A positive imbalance makes Vzz more positive, but uneven p orbitals, which aren't counted, often outweigh it.", "The gradient at Pt1, Pt2 and Pt3 is what is left of large parts that cancel.", "The gradient at Au is less sure than the known error says. Those of linear gold(I) were 11 to 38% too small, and those of square-planar gold(III) up to 1.9 mm/s off, most of all where the measured one is near zero.", "At Rh, Pt1, Pt2 and Pt3, a coarser mesh of k-points may change the gradient by up to a quarter, or by 0.04 × 10²¹ V/m² where it is small.", "We haven't compared a gradient at Pt1, Pt2 and Pt3 with measurement, so the known error doesn't cover it."]}, "run_times": {"this_property": ["r²SCAN single point with electric field gradients (8 atoms, 3,150 k-points, spin-polarised): 48 s on 16 vCPUs (Intel Xeon).", "r²SCAN single point with electric field gradients on a coarser k-mesh as a check (8 atoms, 1,536 k-points, spin-polarised): 3.2 min on 4 vCPUs (Intel Xeon).", "r²SCAN single point (8 atoms, 784 k-points, spin-polarised): 80 s on 4 vCPUs (AMD EPYC).", "Together these used 31 vCPU-minutes."]}}